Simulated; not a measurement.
{"formula": "Zr5Ir", "space_group": "C2/m", "property": "plasma frequency and Fermi velocity", "method": {"name": "r²SCAN", "program": "The DFT code and BoltzTraP2 26.3.1", "known_error": "In our tests on 28 metals, its plasma frequencies missed the measured ones by 13% in the median and were mostly too high, most of all in the magnets Fe and FeSn, at 1.7 and 2.6 times the measured."}, "notes": ["BoltzTraP2 interpolated the bands from 1171 irreducible k-points. The sums over the Fermi surface are at 300 K, without spin–orbit coupling. The plasma frequency is Drude's, unscreened. All electrons are taken to have one mean free path λ, which isn't calculated. Correlations that make electrons heavier are left out."], "values": {"plasma_frequency_eV": 3.9, "rms_fermi_velocity_1e5_m_per_s": 3.32, "resistivity_times_mean_free_path_1e-16_ohm_m2": 11.5, "lowest_plasma_frequency_eV": 3.22, "highest_plasma_frequency_eV": 4.95, "resistivity_times_mean_free_path_along_best_axis_1e-16_ohm_m2": 7.23, "resistivity_times_mean_free_path_along_worst_axis_1e-16_ohm_m2": 17.3}, "structure": {"cell": {"a": 10.978, "b": 3.367, "c": 7.326, "beta": 109.82}, "sites": [["Zr", "2a", 0, 0, 0], ["Zr", "4i", 0.3311, 0, 0.1856], ["Zr", "4i", 0.3537, 0, 0.6448], ["Ir", "2c", 0, 0, 0.5]], "relaxed_in": "r²SCAN", "starting_structure": "a calculated one from the Alexandria database"}, "ground_state": {"method": "r²SCAN", "program": "dft", "energy_above_hull_meV_per_atom": 75, "magnetic_order": "none"}, "notes_on_the_results": {"notes": ["The plasma frequency is 4.95 eV along b, 3.28 at 15° from [10−1] and 3.22 at 9° from [101], with a root mean square of 3.90. On their own k-mesh, these sums have 1.12 states per eV and atom at the Fermi level.", "The resistivity times λ is 7.23 × 10⁻¹⁶ Ω m² along b, 15.4 at 4° from the normal to the ab plane and 17.3 at 4° from a, with a harmonic mean of 11.5."]}, "run_times": {"this_property": ["r²SCAN single point with band energies, 5 runs (6 atoms, 392 k-points): from 7 s (bands at 168 k-points) to 15 s (bands at 1,171 k-points) on 16 vCPUs (AMD EPYC), summing to 57 s.", "BoltzTraP2, band interpolation and Boltzmann transport, 3 runs (6 atoms, 7 bands): from 3 s (168 irreducible k-points) to 7 s (1,171 irreducible k-points) on 4 vCPUs (Intel Xeon), summing to 13 s.", "Together these used 16 vCPU-minutes."]}}